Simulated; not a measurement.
{"formula": "Cu6Zn3Al", "space_group": "P2_1/m", "property": "electric field gradients and quadrupole couplings", "method": {"name": "r²SCAN", "program": "dft", "known_error": "In our tests on 74 crystals, 83 quadrupole couplings of various elements lay typically 10% from the measured ones, and within 25% four times in five, though small ones can be far off."}, "notes": ["The gradients are for atoms at rest. Vzz is the tensor's principal value of largest size. A coupling is the size of eQVzz/h, for the isotope's tabulated quadrupole moment Q (Stone, IAEA, INDC(NDS)-0833, 2021). A site's number counts its element's sites in the structure's order."], "caution": "Some of these results are doubtful; see the notes after them.", "structure": {"cell": {"a": 7.889, "b": 3.776, "c": 8.292, "beta": 94.13}, "sites": [["Cu", "2e", 0.0502, 0.25, 0.4028], ["Cu", "2e", 0.1511, 0.25, 0.701], ["Cu", "2e", 0.2472, 0.25, 1.0005], ["Cu", "2e", 0.4495, 0.25, 0.5995], ["Cu", "2e", 0.6481, 0.25, 0.2004], ["Cu", "2e", 0.8525, 0.25, 0.8015], ["Zn", "2e", 0.3487, 0.25, 0.3013], ["Zn", "2e", 0.5487, 0.25, 0.8988], ["Zn", "2e", 0.7529, 0.25, 0.4956], ["Al", "2e", 0.9455, 0.25, 0.1096]], "relaxed_in": "r²SCAN", "starting_structure": "a calculated one from the Alexandria database"}, "values": {"sites": {"Cu1": {"Vzz_1e21_V_per_m2": 1.24, "asymmetry": 0.88, "Vzz_axis": "at 57° to its shortest bond (to Al)", "isotope": "63Cu", "quadrupole_coupling_size_MHz": 6.58, "highest_NQR_line_MHz": 3.69}, "Cu2": {"Vzz_1e21_V_per_m2": -1.01, "asymmetry": 0.36, "Vzz_axis": "at 44° to its shortest bond (to Cu)", "isotope": "63Cu", "quadrupole_coupling_size_MHz": 5.35, "highest_NQR_line_MHz": 2.74}, "Cu3": {"Vzz_1e21_V_per_m2": 2.15, "asymmetry": 0.69, "Vzz_axis": "at 63° to its shortest bond (to Cu)", "isotope": "63Cu", "quadrupole_coupling_size_MHz": 11.4, "highest_NQR_line_MHz": 6.16}, "Cu4": {"Vzz_1e21_V_per_m2": 1.73, "asymmetry": 0.55, "Vzz_axis": "at 37° to its shortest bond (to Zn)", "isotope": "63Cu", "quadrupole_coupling_size_MHz": 9.2, "highest_NQR_line_MHz": 4.83}, "Cu5": {"Vzz_1e21_V_per_m2": -1.7, "asymmetry": 0.84, "Vzz_axis": "along b", "isotope": "63Cu", "quadrupole_coupling_size_MHz": 9.03, "highest_NQR_line_MHz": 5.01}, "Cu6": {"Vzz_1e21_V_per_m2": 2.17, "asymmetry": 0.64, "Vzz_axis": "at 51° to its shortest bond (to Al)", "isotope": "63Cu", "quadrupole_coupling_size_MHz": 11.5, "highest_NQR_line_MHz": 6.15}, "Zn1": {"Vzz_1e21_V_per_m2": -0.33, "asymmetry": 0.6, "isotope": "67Zn", "quadrupole_coupling_size_MHz": 0.968, "highest_NQR_line_MHz": 0.274}, "Zn2": {"Vzz_1e21_V_per_m2": null}, "Zn3": {"Vzz_1e21_V_per_m2": -0.29, "asymmetry": 0.4, "isotope": "67Zn", "quadrupole_coupling_size_MHz": 0.85, "highest_NQR_line_MHz": 0.248}, "Al": {"Vzz_1e21_V_per_m2": null}}}, "ground_state": {"method": "r²SCAN", "program": "dft", "energy_above_hull_meV_per_atom": 18, "magnetic_order": "none"}, "notes_on_the_results": {"notes": ["In 10²¹ V/m², Vzz comes out as +0.23 (asymmetry 0.92) at Zn2 and −0.13 (asymmetry 0.39) at Al. That isn't given as a value, since it changes much with the k-points.", "At Cu2, a coarser mesh of k-points changes the gradient by 10%.", "At Cu3, a coarser mesh of k-points changes the gradient by 11%.", "At Cu4, a coarser mesh of k-points changes the gradient by 6%.", "At Cu5, a coarser mesh of k-points changes the gradient by 7%.", "At Cu6, a coarser mesh of k-points changes the gradient by 6%.", "By Löwdin's projections, Cu3's d orbitals hold 9.77 electrons, and dxy + dx²−y² − (dxz + dyz)/2 − dz² is +0.01, with z along the axis of Vzz; Cu4's d orbitals hold 9.82 electrons, and dxy + dx²−y² − (dxz + dyz)/2 − dz² is 0.00, with z along the axis of Vzz; Cu6's d orbitals hold 9.78 electrons, and dxy + dx²−y² − (dxz + dyz)/2 − dz² is +0.01, with z along the axis of Vzz. These counts move charge from anions to cations, so they compare only between sites with like neighbours, and to about 0.03 electron. A positive imbalance makes Vzz more positive, but uneven p orbitals, which aren't counted, often outweigh it.", "At Zn1 and Zn3, a coarser mesh of k-points may change the gradient by up to a quarter, or by 0.04 × 10²¹ V/m² where it is small.", "Where the asymmetry is near 1, Vzz's sign and axis say little.", "The remaining notes are on the crystal's structure and ground state.", "Started from a learned potential's guess instead, DFT relaxes the crystal into another form, with space group P2_1/m and 12.30 Å³ per atom, which is 6 meV per atom lower, and which the energy above the hull doesn't count."]}, "run_times": {"this_property": ["r²SCAN single point with electric field gradients, 2 runs (20 atoms): 58 s (378 k-points) and 97 s (784 k-points) on 16 vCPUs (Intel Xeon).", "r²SCAN single point (20 atoms, 378 k-points): 34 s on 16 vCPUs (AMD EPYC).", "Together these used 50 vCPU-minutes."]}}